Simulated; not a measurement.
{"material": "amorphous Si₀.₉Al₀.₁O₁.₉₅ on GaSb", "family": "amorphous insulators on silicon, germanium and other cubic channels", "design": {"channel": "GaSb", "host": "Si", "guest": "Al", "share": 0.1, "nitrogen": 0}, "what": "one periodic stack of amorphous Si₀.₉Al₀.₁O₁.₉₅ and GaSb(001), with two interfaces", "formula": "Al6Ga48O129Sb40Si54", "method": "A stack is periodic, with two abrupt interfaces on GaSb(001), and has no native oxide, interlayer, hydrogen or fixed charge. Both of the channel's faces end in Ga. The insulator has just enough extra anions to take the electrons of the faces' cut bonds. The insulator was melted and quenched between the faces by the learned potential PET-MAD, with every mass set to 25 u, under restraints that keep the channel whole, its back bonds free of anions, the anions apart and the film unpolarised. Then r²SCAN relaxed it for up to about eight steps at one k-point, with the channel's inner planes held, and lined up the two sides by the potentials at their atoms. The insulator's edges are medians over 6 cells of the glass alone, which PET-MAD quenched and r²SCAN relaxed. They are from PBE0 with 1/ε∞ of exact exchange, in one snapshot of PET-MAD's zero-point and 300 K vibrations. The channel's edges are HSE06's at r²SCAN's lattice, with the valence edge raised as spin–orbit coupling raises r²SCAN's. The code is our DFT code, but for the channel's lattice and spin–orbit shift and the glass's ε∞, which are VASP's.", "check_against_measurements": {"summary": "This method failed its check, against internal photoemission from one group on 12 channels and photoemission from seven groups on silicon. Between channels, a change in the insulator's conduction edge over the channel's valence edge was 0.68 eV off (root mean square), where 0.5 was allowed and predicting no change gives 0.70. A change of insulator was 0.69 eV off for electrons, against 0.64, and 0.87 for holes, against 0.92. Without silica, both were about twice as far off as predicting no change. Against internal photoemission, the conduction edges of insulators other than silica lay 0.5 eV too low on silicon, on average, and 0.5 eV too high on germanium. Barriers for holes were 0.7 eV too high on average, and Al₂O₃'s and HfO₂'s on silicon 0.9 to 2.3 eV too high. Nine of the alloy channels weren't compared, SiGe among them. The channel's gap, which the barrier for electrons subtracts, is unchecked, as are the density, the permittivity and the bonds.", "properties": {}}, "caveats": ["The potential feels no long-range field, and it sets where the ions near the interface end up, and so the interface's dipole. Melting eight pairs again in r²SCAN moved their mean barriers by up to 0.7 eV, and the standard errors leave that out.", "A stack has a gap if r²SCAN gives it over 0.3 eV at its one k-point. The others are averaged in, and the mean is unsound if they are the majority.", "By our own rule, a cell is partly crystallised if its cations' strongest Bragg peak is over half a perfect crystal's. Glassy ones have 0.15 to 0.4 of it, and some lie between.", "The hybrid's gaps of these glasses can miss those of real films by about 2 eV either way. Silica's is 9.9 eV against a measured 8.9 (Afanas'ev and Stesmans, 2000)."], "this_stack": {"electron_barrier_ev": 3.896, "hole_barrier_ev": 4.906, "r2scan_gap_at_one_k_point_ev": 1.039}, "mean_of_all_stacks": {"electron_barrier_ev": 4.138, "hole_barrier_ev": 4.665, "percent_with_a_gap": 60.0}, "partly_crystallised": false, "strongest_bragg_peak_of_the_cations": 0.191, "mean_atom_of_the_channel_faces": {"bonds_to_insulator_anions": 1.875, "bonds_to_insulator_cations": 0.062, "bonds_along_the_face": 0.0, "share_with_under_four_bonds": 0.188}, "largest_force_left_ev_angstrom": 0.094, "quench_ps": 13.8, "structure_from_learned_potential": {"lattice_angstrom": [[12.272, 0.0, 0.0], [0.0, 12.272, 0.0], [0.0, 0.0, 34.932]], "sites_fractional": [["Ga", 0.9915, 0.0202, 0.426], ["Ga", 0.2089, 0.2183, 0.442], ["Ga", 0.9544, 0.4672, 0.4381], ["Ga", 0.2299, 0.7431, 0.4497], ["Ga", 0.4923, 0.9862, 0.4491], ["Ga", 0.7584, 0.2807, 0.4498], ["Ga", 0.5355, 0.5125, 0.4348], ["Ga", 0.7371, 0.7182, 0.4299], ["Sb", 0.111, 0.3646, 0.3973], ["Sb", 0.3771, 0.1244, 0.4021], ["Sb", 0.1214, 0.8678, 0.3974], ["Sb", 0.3755, 0.6301, 0.4021], ["Sb", 0.6344, 0.3699, 0.3908], ["Sb", 0.8524, 0.1406, 0.3905], ["Sb", 0.6114, 0.8679, 0.3972], ["Sb", 0.8777, 0.6121, 0.3887], ["Ga", 0.9949, 0.2455, 0.3494], ["Ga", 0.2527, 0.9995, 0.3548], ["Ga", 0.0015, 0.7486, 0.3505], ["Ga", 0.2479, 0.4982, 0.3555], ["Ga", 0.4961, 0.2473, 0.3528], ["Ga", 0.7426, 0.9935, 0.3519], ["Ga", 0.4926, 0.7462, 0.3519], ["Ga", 0.7474, 0.4951, 0.3476], ["Sb", 0.125, 0.125, 0.3074], ["Sb", 0.375, 0.375, 0.3074], ["Sb", 0.125, 0.625, 0.3074], ["Sb", 0.375, 0.875, 0.3074], ["Sb", 0.625, 0.125, 0.3074], ["Sb", 0.875, 0.375, 0.3074], ["Sb", 0.625, 0.625, 0.3074], ["Sb", 0.875, 0.875, 0.3074], ["Ga", 0.0, 0.0, 0.2635], ["Ga", 0.25, 0.25, 0.2635], ["Ga", 0.0, 0.5, 0.2635], ["Ga", 0.25, 0.75, 0.2635], ["Ga", 0.5, 0.0, 0.2635], ["Ga", 0.75, 0.25, 0.2635], ["Ga", 0.5, 0.5, 0.2635], ["Ga", 0.75, 0.75, 0.2635], ["Sb", 0.125, 0.375, 0.2196], ["Sb", 0.375, 0.125, 0.2196], ["Sb", 0.125, 0.875, 0.2196], ["Sb", 0.375, 0.625, 0.2196], ["Sb", 0.625, 0.375, 0.2196], ["Sb", 0.875, 0.125, 0.2196], ["Sb", 0.625, 0.875, 0.2196], ["Sb", 0.875, 0.625, 0.2196], ["Ga", 0.0, 0.25, 0.1757], ["Ga", 0.25, 0.0, 0.1757], ["Ga", 0.0, 0.75, 0.1757], ["Ga", 0.25, 0.5, 0.1757], ["Ga", 0.5, 0.25, 0.1757], ["Ga", 0.75, 0.0, 0.1757], ["Ga", 0.5, 0.75, 0.1757], ["Ga", 0.75, 0.5, 0.1757], ["Sb", 0.125, 0.125, 0.1317], ["Sb", 0.375, 0.375, 0.1317], ["Sb", 0.125, 0.625, 0.1317], ["Sb", 0.375, 0.875, 0.1317], ["Sb", 0.625, 0.125, 0.1317], ["Sb", 0.875, 0.375, 0.1317], ["Sb", 0.625, 0.625, 0.1317], ["Sb", 0.875, 0.875, 0.1317], ["Ga", 0.0038, 0.9962, 0.0879], ["Ga", 0.2559, 0.2423, 0.0876], ["Ga", 0.0018, 0.4993, 0.0885], ["Ga", 0.2514, 0.751, 0.086], ["Ga", 0.4946, 0.0059, 0.0845], ["Ga", 0.7474, 0.2496, 0.0882], ["Ga", 0.4974, 0.5017, 0.0883], ["Ga", 0.7422, 0.7602, 0.0883], ["Sb", 0.1268, 0.3653, 0.047], ["Sb", 0.3628, 0.1219, 0.037], ["Sb", 0.1246, 0.873, 0.0414], ["Sb", 0.3848, 0.6308, 0.0396], ["Sb", 0.6077, 0.365, 0.0458], ["Sb", 0.8841, 0.1298, 0.0464], ["Sb", 0.6352, 0.8954, 0.0408], ["Sb", 0.8851, 0.6443, 0.0506], ["Ga", 0.0323, 0.2198, 0.0013], ["Ga", 0.2074, 0.0102, 0.9901], ["Ga", 0.9793, 0.7707, 0.9974], ["Ga", 0.2375, 0.5033, 0.0064], ["Ga", 0.4741, 0.2662, 0.9942], ["Ga", 0.8128, 0.9877, 0.9979], ["Ga", 0.5306, 0.7523, 0.9994], ["Ga", 0.7702, 0.4855, 0.0292], ["O", 0.1617, 0.2319, 0.6226], ["O", 0.3786, 0.7289, 0.6353], ["O", 0.1952, 0.4056, 0.8576], ["O", 0.582, 0.4725, 0.7517], ["O", 0.2559, 0.6204, 0.5855], ["Si", 0.4582, 0.2215, 0.7946], ["Si", 0.415, 0.4456, 0.9242], ["O", 0.5735, 0.6124, 0.6273], ["O", 0.7542, 0.4255, 0.7949], ["Si", 0.046, 0.6211, 0.6475], ["O", 0.5992, 0.6868, 0.8769], ["O", 0.3837, 0.4656, 0.5567], ["O", 0.193, 0.5011, 0.5269], ["O", 0.5197, 0.7822, 0.5826], ["Si", 0.7249, 0.0512, 0.6897], ["Si", 0.7334, 0.5047, 0.8311], ["O", 0.4546, 0.16, 0.8953], ["O", 0.0466, 0.2551, 0.6827], ["Si", 0.0655, 0.8674, 0.8574], ["O", 0.4116, 0.8732, 0.7544], ["Si", 0.0864, 0.3378, 0.8459], ["O", 0.8433, 0.2259, 0.8954], ["Si", 0.0983, 0.9464, 0.7127], ["O", 0.3812, 0.9154, 0.5468], ["Si", 0.9672, 0.8016, 0.5977], ["O", 0.7617, 0.8787, 0.9181], ["O", 0.6775, 0.0121, 0.8071], ["O", 0.1902, 0.5771, 0.7914], ["Al", 0.717, 0.2435, 0.9145], ["Si", 0.0473, 0.2021, 0.7247], ["O", 0.8713, 0.2193, 0.4771], ["O", 0.757, 0.8798, 0.512], ["O", 0.8905, 0.0005, 0.4708], ["Si", 0.2908, 0.6334, 0.6302], ["O", 0.6851, 0.5573, 0.928], ["Si", 0.2654, 0.3138, 0.6209], ["O", 0.5327, 0.1319, 0.7731], ["Al", 0.2757, 0.2006, 0.7495], ["O", 0.9154, 0.9151, 0.6109], ["Si", 0.1265, 0.108, 0.5], ["O", 0.0388, 0.1362, 0.9043], ["Si", 0.4046, 0.44, 0.6742], ["O", 0.6247, 0.0258, 0.6609], ["O", 0.173, 0.6392, 0.6539], ["Si", 0.571, 0.356, 0.4994], ["Al", 0.795, 0.9681, 0.8275], ["Si", 0.3612, 0.1127, 0.8666], ["O", 0.9276, 0.2286, 0.7417], ["Si", 0.4652, 0.5333, 0.7521], ["O", 0.3737, 0.1611, 0.8244], ["O", 0.4289, 0.3772, 0.9633], ["O", 0.6806, 0.0141, 0.7317], ["O", 0.9488, 0.8459, 0.8787], ["O", 0.1624, 0.8195, 0.8841], ["Si", 0.4566, 0.3631, 0.5716], ["O", 0.7602, 0.1789, 0.6934], ["O", 0.8358, 0.6773, 0.8994], ["O", 0.5578, 0.7796, 0.8059], ["O", 0.9811, 0.7269, 0.6368], ["O", 0.9801, 0.5155, 0.6541], ["Al", 0.0893, 0.785, 0.5289], ["O", 0.2259, 0.909, 0.7113], ["O", 0.3984, 0.5194, 0.7922], ["Si", 0.2605, 0.4991, 0.5661], ["Si", 0.9063, 0.6149, 0.5493], ["O", 0.7478, 0.8242, 0.8476], ["O", 0.7404, 0.465, 0.6322], ["O", 0.0334, 0.398, 0.8102], ["O", 0.8118, 0.4325, 0.46], ["O", 0.5764, 0.7329, 0.9516], ["O", 0.4756, 0.5627, 0.9267], ["O", 0.6608, 0.0964, 0.9104], ["Si", 0.1147, 0.6361, 0.9433], ["O", 0.2326, 0.9354, 0.9457], ["Si", 0.5529, 0.3731, 0.8576], ["O", 0.4685, 0.971, 0.6133], ["Si", 0.2438, 0.8252, 0.9211], ["Si", 0.805, 0.5515, 0.9085], ["O", 0.597, 0.9664, 0.5532], ["O", 0.6339, 0.3098, 0.8846], ["O", 0.669, 0.5988, 0.4598], ["O", 0.7754, 0.0812, 0.5264], ["O", 0.0429, 0.9315, 0.6707], ["O", 0.0747, 0.0721, 0.7242], ["O", 0.7681, 0.6248, 0.8147], ["O", 0.2049, 0.0127, 0.5176], ["Si", 0.3467, 0.9542, 0.7244], ["O", 0.2425, 0.1345, 0.8843], ["O", 0.2962, 0.5876, 0.8571], ["O", 0.2202, 0.8067, 0.5052], ["O", 0.3914, 0.483, 0.7176], ["O", 0.7632, 0.3691, 0.7244], ["O", 0.0842, 0.8113, 0.5774], ["Si", 0.6099, 0.4817, 0.6303], ["Si", 0.8282, 0.8028, 0.8878], ["O", 0.7651, 0.582, 0.7423], ["O", 0.2855, 0.4726, 0.9224], ["O", 0.8597, 0.8519, 0.9946], ["Si", 0.6126, 0.7894, 0.8478], ["O", 0.1485, 0.2543, 0.7478], ["O", 0.0507, 0.8104, 0.8156], ["O", 0.3184, 0.0712, 0.7422], ["O", 0.0079, 0.708, 0.9515], ["O", 0.6647, 0.4449, 0.5144], ["O", 0.0327, 0.641, 0.5288], ["O", 0.1274, 0.549, 0.9777], ["O", 0.8356, 0.9916, 0.6749], ["Si", 0.1202, 0.1142, 0.8686], ["O", 0.1466, 0.6287, 0.4659], ["O", 0.5596, 0.8188, 0.6555], ["O", 0.5508, 0.1725, 0.9642], ["O", 0.1041, 0.2091, 0.8363], ["Si", 0.3066, 0.6002, 0.8109], ["O", 0.3716, 0.8099, 0.9078], ["O", 0.6062, 0.0154, 0.4808], ["Si", 0.5116, 0.729, 0.6255], ["Si", 0.5325, 0.1022, 0.9267], ["O", 0.8231, 0.5947, 0.5139], ["Si", 0.7136, 0.462, 0.7519], ["O", 0.1158, 0.5759, 0.9012], ["Si", 0.5814, 0.6368, 0.92], ["Si", 0.1019, 0.5535, 0.4998], ["O", 0.0063, 0.1085, 0.5207], ["O", 0.6077, 0.4888, 0.8443], ["O", 0.5071, 0.3012, 0.5351], ["Al", 0.8822, 0.4458, 0.6216], ["O", 0.0956, 0.9953, 0.8517], ["O", 0.0373, 0.8691, 0.7433], ["O", 0.4877, 0.4289, 0.4741], ["O", 0.9835, 0.85, 0.5071], ["Si", 0.4465, 0.9099, 0.8945], ["O", 0.4435, 0.3941, 0.8828], ["O", 0.3491, 0.7241, 0.8033], ["Si", 0.0316, 0.2324, 0.6375], ["O", 0.8241, 0.0573, 0.9518], ["O", 0.5589, 0.4133, 0.5945], ["O", 0.3218, 0.337, 0.6638], ["O", 0.1056, 0.0886, 0.4529], ["O", 0.2212, 0.7164, 0.9463], ["Si", 0.2212, 0.5104, 0.884], ["O", 0.8504, 0.7907, 0.4525], ["O", 0.6336, 0.2612, 0.4767], ["Si", 0.84, 0.6412, 0.7749], ["O", 0.3551, 0.5289, 0.6449], ["O", 0.126, 0.1279, 0.9804], ["O", 0.8759, 0.3994, 0.0085], ["O", 0.0154, 0.3435, 0.885], ["O", 0.9061, 0.9584, 0.7981], ["O", 0.1956, 0.2198, 0.495], ["O", 0.982, 0.1094, 0.6326], ["Si", 0.7732, 0.0121, 0.9125], ["Si", 0.9659, 0.8527, 0.7815], ["Si", 0.8597, 0.3747, 0.9638], ["O", 0.5284, 0.3067, 0.8189], ["Si", 0.8688, 0.8713, 0.4873], ["O", 0.5567, 0.8868, 0.8714], ["O", 0.8249, 0.0251, 0.8712], ["O", 0.9632, 0.2865, 0.9546], ["Si", 0.7991, 0.2433, 0.732], ["Si", 0.6559, 0.0857, 0.7704], ["O", 0.8801, 0.485, 0.9386], ["Si", 0.8836, 0.1105, 0.5013], ["O", 0.4268, 0.9667, 0.6876], ["Si", 0.4916, 0.9097, 0.573], ["O", 0.7352, 0.1921, 0.7682], ["O", 0.4869, 0.9794, 0.9322], ["Si", 0.9643, 0.2428, 0.9083], ["O", 0.9488, 0.3196, 0.6198], ["O", 0.3733, 0.2826, 0.5951], ["Si", 0.2987, 0.9196, 0.5108], ["O", 0.3802, 0.2808, 0.7641], ["O", 0.9571, 0.5842, 0.774], ["O", 0.3736, 0.9819, 0.8657], ["O", 0.8085, 0.4847, 0.8687], ["Si", 0.5195, 0.9468, 0.6557], ["O", 0.4813, 0.6658, 0.7473], ["O", 0.2111, 0.4194, 0.599], ["O", 0.5352, 0.4312, 0.6659], ["O", 0.3682, 0.9244, 0.4717], ["Al", 0.0662, 0.5188, 0.7904], ["Si", 0.7434, 0.5183, 0.4883], ["O", 0.0163, 0.4669, 0.4852], ["Si", 0.4508, 0.7646, 0.777], ["O", 0.8661, 0.769, 0.771], ["Si", 0.6793, 0.9881, 0.5179], ["Si", 0.9435, 0.9915, 0.6479], ["O", 0.913, 0.5182, 0.5789], ["O", 0.8847, 0.7312, 0.5703], ["O", 0.7452, 0.3175, 0.956]]}, "structure_after_r2scan": {"lattice_angstrom": [[12.272, 0.0, 0.0], [0.0, 12.272, 0.0], [0.0, 0.0, 34.932]], "sites_fractional": [["Ga", 0.9952, 0.0216, 0.4257], ["Ga", 0.2114, 0.2219, 0.4411], ["Ga", 0.9573, 0.4711, 0.4387], ["Ga", 0.2325, 0.7483, 0.4495], ["Ga", 0.4955, 0.9904, 0.4486], ["Ga", 0.7587, 0.285, 0.4485], ["Ga", 0.536, 0.519, 0.4357], ["Ga", 0.7376, 0.7223, 0.4295], ["Sb", 0.1093, 0.3655, 0.3974], ["Sb", 0.3793, 0.1283, 0.4025], ["Sb", 0.1232, 0.87, 0.3976], ["Sb", 0.3761, 0.6341, 0.4031], ["Sb", 0.6345, 0.377, 0.3915], ["Sb", 0.854, 0.1397, 0.3908], ["Sb", 0.6105, 0.8694, 0.3973], ["Sb", 0.8791, 0.6156, 0.3893], ["Ga", 0.9949, 0.2458, 0.349], ["Ga", 0.2549, 0.0017, 0.3549], ["Ga", 0.0028, 0.7502, 0.3505], ["Ga", 0.2481, 0.4993, 0.3559], ["Ga", 0.4984, 0.2502, 0.3529], ["Ga", 0.7428, 0.9934, 0.352], ["Ga", 0.4933, 0.7472, 0.3517], ["Ga", 0.7505, 0.4981, 0.3475], ["Sb", 0.125, 0.125, 0.3074], ["Sb", 0.375, 0.375, 0.3074], ["Sb", 0.125, 0.625, 0.3074], ["Sb", 0.375, 0.875, 0.3074], ["Sb", 0.625, 0.125, 0.3074], ["Sb", 0.875, 0.375, 0.3074], ["Sb", 0.625, 0.625, 0.3074], ["Sb", 0.875, 0.875, 0.3074], ["Ga", 0.0, 0.0, 0.2635], ["Ga", 0.25, 0.25, 0.2635], ["Ga", 0.0, 0.5, 0.2635], ["Ga", 0.25, 0.75, 0.2635], ["Ga", 0.5, 0.0, 0.2635], ["Ga", 0.75, 0.25, 0.2635], ["Ga", 0.5, 0.5, 0.2635], ["Ga", 0.75, 0.75, 0.2635], ["Sb", 0.125, 0.375, 0.2196], ["Sb", 0.375, 0.125, 0.2196], ["Sb", 0.125, 0.875, 0.2196], ["Sb", 0.375, 0.625, 0.2196], ["Sb", 0.625, 0.375, 0.2196], ["Sb", 0.875, 0.125, 0.2196], ["Sb", 0.625, 0.875, 0.2196], ["Sb", 0.875, 0.625, 0.2196], ["Ga", 0.0, 0.25, 0.1757], ["Ga", 0.25, 0.0, 0.1757], ["Ga", 0.0, 0.75, 0.1757], ["Ga", 0.25, 0.5, 0.1757], ["Ga", 0.5, 0.25, 0.1757], ["Ga", 0.75, 0.0, 0.1757], ["Ga", 0.5, 0.75, 0.1757], ["Ga", 0.75, 0.5, 0.1757], ["Sb", 0.125, 0.125, 0.1317], ["Sb", 0.375, 0.375, 0.1317], ["Sb", 0.125, 0.625, 0.1317], ["Sb", 0.375, 0.875, 0.1317], ["Sb", 0.625, 0.125, 0.1317], ["Sb", 0.875, 0.375, 0.1317], ["Sb", 0.625, 0.625, 0.1317], ["Sb", 0.875, 0.875, 0.1317], ["Ga", 0.0029, 0.9973, 0.0877], ["Ga", 0.2588, 0.2408, 0.0867], ["Ga", 0.0017, 0.5003, 0.0884], ["Ga", 0.2513, 0.751, 0.0861], ["Ga", 0.495, 0.0063, 0.0842], ["Ga", 0.749, 0.2483, 0.0883], ["Ga", 0.4967, 0.5012, 0.0882], ["Ga", 0.7428, 0.7601, 0.0891], ["Sb", 0.126, 0.3637, 0.047], ["Sb", 0.3676, 0.1205, 0.0341], ["Sb", 0.1241, 0.8728, 0.0418], ["Sb", 0.3825, 0.6287, 0.0393], ["Sb", 0.6094, 0.3646, 0.0456], ["Sb", 0.8825, 0.1298, 0.0456], ["Sb", 0.6356, 0.8929, 0.0406], ["Sb", 0.8846, 0.6481, 0.0497], ["Ga", 0.0325, 0.2201, 0.0014], ["Ga", 0.2049, 0.01, 0.9901], ["Ga", 0.9782, 0.7744, 0.9972], ["Ga", 0.2352, 0.5026, 0.0068], ["Ga", 0.4865, 0.2659, 0.9924], ["Ga", 0.7989, 0.9886, 0.9985], ["Ga", 0.5271, 0.7506, 0.0006], ["Ga", 0.7719, 0.486, 0.0307], ["O", 0.1637, 0.2392, 0.6235], ["O", 0.3818, 0.737, 0.6357], ["O", 0.1775, 0.3953, 0.862], ["O", 0.581, 0.4711, 0.7542], ["O", 0.2598, 0.6271, 0.5864], ["Si", 0.4603, 0.2192, 0.7967], ["Si", 0.4098, 0.4442, 0.9246], ["O", 0.5754, 0.619, 0.6272], ["O", 0.7546, 0.4267, 0.797], ["Si", 0.0487, 0.6312, 0.648], ["O", 0.593, 0.685, 0.878], ["O", 0.3879, 0.4731, 0.5575], ["O", 0.1977, 0.5094, 0.5273], ["O", 0.5224, 0.7894, 0.5828], ["Si", 0.7258, 0.0545, 0.691], ["Si", 0.7298, 0.5052, 0.8332], ["O", 0.4405, 0.164, 0.8944], ["O", 0.0541, 0.2578, 0.6849], ["Si", 0.0587, 0.8641, 0.8583], ["O", 0.4057, 0.8698, 0.7556], ["Si", 0.0689, 0.3334, 0.8463], ["O", 0.8201, 0.2188, 0.9044], ["Si", 0.0956, 0.9493, 0.714], ["O", 0.3835, 0.9222, 0.547], ["Si", 0.9701, 0.811, 0.5966], ["O", 0.7549, 0.883, 0.9192], ["O", 0.6771, 0.012, 0.8087], ["O", 0.1876, 0.5721, 0.7907], ["Al", 0.6964, 0.2453, 0.927], ["Si", 0.0506, 0.2047, 0.7269], ["O", 0.8726, 0.2252, 0.4764], ["O", 0.7602, 0.886, 0.5125], ["O", 0.8917, 0.0065, 0.4705], ["Si", 0.2939, 0.6414, 0.6311], ["O", 0.6772, 0.5549, 0.9296], ["Si", 0.2681, 0.3202, 0.6211], ["O", 0.5344, 0.1309, 0.7744], ["Al", 0.2792, 0.2005, 0.7536], ["O", 0.9188, 0.9242, 0.6105], ["Si", 0.1286, 0.1137, 0.4992], ["O", 0.0248, 0.1378, 0.9052], ["Si", 0.4067, 0.4461, 0.675], ["O", 0.6227, 0.032, 0.6632], ["O", 0.1755, 0.6489, 0.6542], ["Si", 0.5742, 0.3613, 0.4996], ["Al", 0.7938, 0.9683, 0.8295], ["Si", 0.3488, 0.1125, 0.8659], ["O", 0.9298, 0.2326, 0.7429], ["Si", 0.4638, 0.5315, 0.7542], ["O", 0.3658, 0.1585, 0.8232], ["O", 0.4291, 0.3738, 0.9629], ["O", 0.6846, 0.0156, 0.7332], ["O", 0.9423, 0.8405, 0.879], ["O", 0.1562, 0.8143, 0.8842], ["Si", 0.4598, 0.3693, 0.572], ["O", 0.7616, 0.1817, 0.6952], ["O", 0.8245, 0.6803, 0.9028], ["O", 0.5517, 0.781, 0.8078], ["O", 0.9857, 0.736, 0.6355], ["O", 0.9811, 0.5271, 0.6555], ["Al", 0.0919, 0.7911, 0.5278], ["O", 0.2232, 0.9117, 0.7127], ["O", 0.3957, 0.5155, 0.7939], ["Si", 0.2643, 0.5065, 0.5666], ["Si", 0.909, 0.6218, 0.5496], ["O", 0.7405, 0.8254, 0.8495], ["O", 0.7427, 0.4728, 0.633], ["O", 0.0278, 0.3967, 0.8094], ["O", 0.8144, 0.4388, 0.4599], ["O", 0.5707, 0.7327, 0.9526], ["O", 0.4676, 0.5628, 0.9273], ["O", 0.6441, 0.0826, 0.9016], ["Si", 0.1087, 0.6329, 0.9447], ["O", 0.2208, 0.9326, 0.9457], ["Si", 0.5516, 0.3695, 0.8614], ["O", 0.4705, 0.9765, 0.6142], ["Si", 0.2353, 0.8219, 0.9218], ["Si", 0.7982, 0.5533, 0.9109], ["O", 0.5989, 0.9737, 0.5534], ["O", 0.6278, 0.315, 0.8922], ["O", 0.6705, 0.604, 0.4601], ["O", 0.7774, 0.0877, 0.5261], ["O", 0.0425, 0.9381, 0.6715], ["O", 0.0733, 0.0741, 0.7266], ["O", 0.7606, 0.6263, 0.8163], ["O", 0.2072, 0.0183, 0.5168], ["Si", 0.3449, 0.9543, 0.7257], ["O", 0.2302, 0.1348, 0.8833], ["O", 0.2848, 0.5772, 0.8576], ["O", 0.2236, 0.8126, 0.5048], ["O", 0.3921, 0.483, 0.719], ["O", 0.7632, 0.3704, 0.7266], ["O", 0.0861, 0.8211, 0.5759], ["Si", 0.6121, 0.4884, 0.6309], ["Si", 0.8208, 0.8045, 0.8899], ["O", 0.7631, 0.5824, 0.7441], ["O", 0.2795, 0.4676, 0.9238], ["O", 0.8816, 0.8763, 0.9871], ["Si", 0.6058, 0.7896, 0.8499], ["O", 0.1519, 0.2538, 0.7508], ["O", 0.0458, 0.81, 0.8158], ["O", 0.3199, 0.0717, 0.7438], ["O", 0.0032, 0.7063, 0.9522], ["O", 0.6677, 0.4502, 0.5144], ["O", 0.0353, 0.6465, 0.5292], ["O", 0.1219, 0.5468, 0.9794], ["O", 0.8348, 0.9959, 0.6745], ["Si", 0.106, 0.1132, 0.8697], ["O", 0.1488, 0.6352, 0.4664], ["O", 0.563, 0.8246, 0.6558], ["O", 0.5697, 0.1864, 0.9554], ["O", 0.0878, 0.205, 0.8366], ["Si", 0.3017, 0.5948, 0.812], ["O", 0.3638, 0.8102, 0.909], ["O", 0.6095, 0.0185, 0.4806], ["Si", 0.5145, 0.7359, 0.6256], ["Si", 0.527, 0.1034, 0.9219], ["O", 0.8264, 0.5997, 0.514], ["Si", 0.7127, 0.4623, 0.7542], ["O", 0.1078, 0.5707, 0.903], ["Si", 0.5747, 0.6356, 0.9212], ["Si", 0.1049, 0.5592, 0.5002], ["O", 0.0083, 0.1147, 0.5198], ["O", 0.6048, 0.4839, 0.8459], ["O", 0.5105, 0.3075, 0.5356], ["Al", 0.8851, 0.4549, 0.6229], ["O", 0.0859, 0.9926, 0.8538], ["O", 0.032, 0.8704, 0.7436], ["O", 0.4893, 0.4334, 0.4746], ["O", 0.986, 0.8538, 0.5053], ["Si", 0.4362, 0.9115, 0.8958], ["O", 0.4365, 0.3951, 0.8827], ["O", 0.3447, 0.7192, 0.8052], ["Si", 0.0352, 0.2395, 0.6396], ["O", 0.783, 0.0668, 0.954], ["O", 0.5613, 0.4187, 0.5955], ["O", 0.3255, 0.3438, 0.6634], ["O", 0.1081, 0.093, 0.4523], ["O", 0.2159, 0.7123, 0.9467], ["Si", 0.2112, 0.5027, 0.886], ["O", 0.849, 0.7987, 0.4517], ["O", 0.6355, 0.2661, 0.4768], ["Si", 0.8347, 0.6433, 0.7771], ["O", 0.357, 0.5377, 0.6469], ["O", 0.1268, 0.1296, 0.98], ["O", 0.8862, 0.4074, 0.0111], ["O", 0.9845, 0.3375, 0.8819], ["O", 0.9025, 0.9593, 0.7989], ["O", 0.1976, 0.2253, 0.4941], ["O", 0.9829, 0.1176, 0.6342], ["Si", 0.7595, 0.0165, 0.9119], ["Si", 0.9613, 0.8536, 0.7821], ["Si", 0.8622, 0.3816, 0.967], ["O", 0.5324, 0.2949, 0.8239], ["Si", 0.8701, 0.8776, 0.4868], ["O", 0.547, 0.8848, 0.8736], ["O", 0.8271, 0.0249, 0.8729], ["O", 0.9599, 0.2906, 0.9551], ["Si", 0.8008, 0.2451, 0.7339], ["Si", 0.6582, 0.086, 0.7721], ["O", 0.877, 0.4905, 0.9408], ["Si", 0.8852, 0.1168, 0.5007], ["O", 0.4256, 0.9662, 0.6889], ["Si", 0.4936, 0.917, 0.5733], ["O", 0.7376, 0.1925, 0.7701], ["O", 0.4725, 0.9872, 0.933], ["Si", 0.9448, 0.2409, 0.9097], ["O", 0.953, 0.329, 0.6228], ["O", 0.375, 0.2888, 0.5949], ["Si", 0.3016, 0.9258, 0.5107], ["O", 0.3861, 0.2818, 0.7658], ["O", 0.9529, 0.5885, 0.7778], ["O", 0.3647, 0.9821, 0.8659], ["O", 0.805, 0.4887, 0.8707], ["Si", 0.5195, 0.9512, 0.6568], ["O", 0.4787, 0.664, 0.7497], ["O", 0.2144, 0.426, 0.5991], ["O", 0.5375, 0.4398, 0.6668], ["O", 0.3711, 0.9303, 0.4716], ["Al", 0.0618, 0.5188, 0.7914], ["Si", 0.7463, 0.5237, 0.4882], ["O", 0.0211, 0.471, 0.4855], ["Si", 0.4457, 0.7625, 0.779], ["O", 0.8603, 0.7708, 0.7719], ["Si", 0.6819, 0.994, 0.518], ["Si", 0.9443, 0.9984, 0.6483], ["O", 0.9162, 0.5269, 0.58], ["O", 0.8871, 0.7396, 0.5697], ["O", 0.7431, 0.3304, 0.9636]]}, "definitions": "The barrier for holes is the channel's valence edge less the insulator's, and that for electrons is the insulator's conduction edge less the channel's. By our own rule, the glass's valence edge passes over one filled level for every 20 anions, which in oxides usually puts it 0.2 to 0.7 eV under the highest, and with nitrogen can put it further. Its conduction edge passes over up to as many empty levels that are spread over fewer than ten atoms.", "run_times": ["r²SCAN and HSE06 on the channel's crystal in our DFT code (8 atoms): 64 s on 16 vCPUs (AMD EPYC).", "melt, quench and vibrations of the glass with PET-MAD, 6 runs (118 atoms): 2,426 to 2,746 s each on 4 vCPUs (AMD EPYC).", "r²SCAN relaxation of the glass in our DFT code, 6 runs (118 atoms): 82 to 181 s each on 16 vCPUs (AMD EPYC, Intel Xeon).", "levels of the glass in our DFT code, once with HSE06 and twice with dielectric-dependent PBE0, 6 runs (118 atoms): 219 to 574 s each on 16 vCPUs (AMD EPYC, Intel Xeon).", "melt and quench of the insulator on the channel with PET-MAD, 10 runs (277 atoms): 656 to 2,499 s each on 16 vCPUs (AMD EPYC, Intel Xeon).", "r²SCAN relaxation of the stack in our DFT code, 10 runs (277 atoms): 519 to 1,023 s each on 16 vCPUs (Intel Xeon)."]}